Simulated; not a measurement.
{"formula": "Zr6AlTe2", "space_group": "P-62m", "property": "electric field gradients and quadrupole couplings", "method": {"name": "r²SCAN", "program": "dft", "known_error": "In our tests on 74 crystals, 83 quadrupole couplings of various elements lay typically 10% from the measured ones, and within 25% four times in five, though small ones can be far off."}, "notes": ["The gradients are for atoms at rest. Vzz is the tensor's principal value of largest size. A coupling is the size of eQVzz/h, for the isotope's tabulated quadrupole moment Q (Stone, IAEA, INDC(NDS)-0833, 2021). A site's number counts its element's sites in the structure's order.", "Spin–orbit coupling is left out, which can move the gradients at and beside Te. In our tests it moved some heavy elements' by next to nothing, and Bi's in Bi₂Se₃ by over half."], "caution": "Some of these results are doubtful; see the notes after them.", "structure": {"cell": {"a": 7.597, "c": 3.984}, "sites": [["Zr", "3f", 0.4066, 0, 0], ["Zr", "3g", 0.7559, 0, 0.5], ["Al", "1a", 0, 0, 0], ["Te", "2d", "1/3", "2/3", 0.5]], "relaxed_in": "r²SCAN", "starting_structure": "a calculated one from the Alexandria database"}, "values": {"sites": {"Zr1": {"Vzz_1e21_V_per_m2": -10.3, "asymmetry": 0.33, "isotope": "91Zr", "quadrupole_coupling_size_MHz": 43.9, "highest_NQR_line_MHz": 12.9}, "Zr2": {"Vzz_1e21_V_per_m2": 1.08, "asymmetry": 0.16, "isotope": "91Zr", "quadrupole_coupling_size_MHz": 4.59, "highest_NQR_line_MHz": 1.37}, "Al": {"Vzz_1e21_V_per_m2": -2.42, "asymmetry": 0.0, "Vzz_axis": "along c", "isotope": "27Al", "quadrupole_coupling_size_MHz": 8.59, "highest_NQR_line_MHz": 2.58}, "Te": {"Vzz_1e21_V_per_m2": 0.4, "asymmetry": 0.0}}}, "ground_state": {"method": "r²SCAN", "program": "dft", "energy_above_hull_meV_per_atom": 5, "magnetic_order": "none"}, "notes_on_the_results": {"notes": ["By Löwdin's projections, Al's p orbital along the axis of Vzz holds 0.85 electrons, and the two across it 0.90 each on average. These counts move charge from anions to cations, so they compare only between sites with like neighbours, and to about 0.03 electron. In our tests an imbalance of under 0.2 electron followed the gradient poorly.", "At Zr1, Zr2 and Te, a coarser mesh of k-points may change the gradient by up to a quarter, or by 0.04 × 10²¹ V/m² where it is small."]}, "run_times": {"this_property": ["r²SCAN single point with electric field gradients (9 atoms, 2,541 k-points): 19 s on 16 vCPUs (AMD EPYC).", "r²SCAN single point with electric field gradients (9 atoms, 1,296 k-points): 38 s on 4 vCPUs (AMD EPYC).", "r²SCAN single point (9 atoms, 637 k-points): 31 s on 4 vCPUs (AMD EPYC).", "Together these used 9.7 vCPU-minutes."]}}